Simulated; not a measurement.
{"formula": "CuHgZnF6", "space_group": "C2/c", "property": "relaxed structure and formation energy", "method": {"name": "r²SCAN+U (U = 3 eV on Cu)", "program": "dft", "known_error": "On oxides, oxysalts and halides of mono- and divalent Cu in our tests, each left out of the fit of its elements' energies, it missed measured formation enthalpies by 0.02 eV per atom on average. Its competing phases and elements may have used any of our builds. Put on one zero, their energies agreed within 0.13 meV per atom in nine of ten, but about one magnetic run in fifty ended in another state."}, "notes": ["A learned potential took the relaxation's first steps, and DFT finished it. No distortion of lower symmetry was looked for, except any that an order of spins or orbitals brings, so the crystal may be unstable against one.", "The values with spin–orbit coupling rest on a further run, with no atom moved and the spins started along c. All the others leave it out.", "The hull is built from a list of measured and predicted phases of these elements, in the same method. Most of those were relaxed by a learned potential and then loosely by DFT, which in a few left the potential's cell as it was.", "The energies of the metals with a U, and of O₂, F₂ and Cl₂, each have a shift that is fitted to measured formation enthalpies.", "A label such as F1 counts that element's sites, in the structure's order.", "Our list of phases has no other structure of this formula, so none was compared.", "In our tests on five chlorides and bromides, the gap in r²SCAN with a U was up to 1.5 eV too narrow. We have tested no fluoride, whose gap may be several eV too narrow.", "r²SCAN+U can choose the wrong magnetic order, or give one to a crystal that really has none.", "With a U, an order of the d orbitals can distort a crystal far more than it really does."], "caution": "Some of these results are doubtful; see the notes after them.", "structure": {"cell": {"a": 5.49, "b": 8.939, "c": 9.772, "beta": 90.89}, "sites": [["Cu", "4e", 0, 0.3387, 0.25], ["Hg", "4a", 0, 0, 0], ["Zn", "4e", 0, 0.6748, 0.25], ["F", "8f", 0.1343, 0.4992, 0.3591], ["F", "8f", 0.156, 0.1717, 0.8729], ["F", "8f", 0.1782, 0.189, 0.3513]], "relaxed_in": "r²SCAN+U (U = 3 eV on Cu)", "before_relaxation": {"source": "a calculated one from the Alexandria database", "space_group": "P-31c", "cell": {"a": 5.381, "c": 9.882}, "sites": [["Cu", "2c", "1/3", "2/3", 0.25], ["Hg", "2b", 0, 0, 0], ["Zn", "2d", "2/3", "1/3", 0.25], ["F", "12i", 0.0032, 0.3589, 0.1387]]}}, "values": {"formation_energy_eV_per_atom": -2.012, "energy_above_hull_meV_per_atom": 26, "band_gap_eV": 2.41, "gap_is_direct": false, "least_direct_gap_eV": 2.43, "density_g_per_cm3": 6.14, "volume_Å3_per_atom": 13.32, "magnetic_order": "ferromagnetic", "kind_of_order_is_decided_in_this_method": false, "net_moment_μB_per_formula_unit": 1.0, "formation_energy_with_spin_orbit_eV_per_atom": -2.005, "band_gap_with_spin_orbit_eV": 2.37, "dimensions_of_bonding": 3, "is_polar": false, "nearest_neighbours_Å": {"Cu–F": 1.92, "Zn–F": 2.01, "Hg–F": 2.16}, "neighbours": {"Cu": "6 F (2 at 1.92, 2 at 1.93 and 2 at 2.26 Å) [CuF₆ octahedron, uneven bonds, angles 80 to 97°]", "Hg": "6 F (2 at 2.16, 2 at 2.42 and 2 at 2.44 Å)", "Zn": "6 F (2 at 2.01, 2 at 2.03 and 2 at 2.04 Å) [ZnF₆ octahedron, angles 79 to 96°]", "F1": "1 Cu at 1.93 Å, 1 Zn at 2.03 Å (Cu–F–Zn 99°) and 1 Hg at 2.42 Å", "F2": "1 Zn at 2.01 Å, 1 Hg at 2.16 Å and 1 Cu at 2.26 Å", "F3": "1 Cu at 1.92 Å, 1 Zn at 2.04 Å (Cu–F–Zn 103°) and 1 Hg at 2.44 Å"}, "shortest_distances_of_other_pairs_Å": {"Cu–Zn": 3.0, "Hg–Zn": 3.8, "Cu–Hg": 3.89}, "lowest_mixture_of_other_formulas": [{"formula": "CuHgF4", "space_group": "I4/mcm", "share_of_atoms": 0.667, "formation_energy_eV_per_atom": -1.755, "structure_is_by_analogy": true}, {"formula": "ZnF2", "space_group": "P4_2/mnm", "share_of_atoms": 0.333, "formation_energy_eV_per_atom": -2.605, "structure_is_from": "the Materials Project"}], "energy_above_that_mixture_meV_per_atom": 26}, "notes_on_the_results": {"notes": ["The lowest orders that were compared lie within 1 meV per magnetic atom of each other, so in this method the crystal would order only below about 10 K, if at all, unless other pairs of spins couple more strongly.", "The crystal's relaxation began in space group P-31c with 18 atoms in the primitive cell, and didn't keep that symmetry.", "Through its 6 F, Cu shares edges with 3 Zn, and corners with 6 Hg. Through its 6 F, Hg shares corners with 6 Cu and 6 Zn. Through its 6 F, Zn shares edges with 3 Cu, and corners with 6 Hg.", "The formation energy is relative to Cu's fitted energy, solid Hg, hcp Zn and F₂'s fitted energy.", "The magnetic order is undecided, since the lowest states are too close to rank with confidence.", "The gap depends on the order: in r²SCAN+U and on the same k-points, another state, with opposed spins and no net moment, has a gap that is 0.11 eV wider.", "Occupations of the d shells' natural orbitals, out of 1 for each spin, with U = 3 eV on Cu: Cu, majority 1.00 × 2, 0.99 × 3 and minority 1.00 × 2, 0.99 × 2, 0.21.", "The electrons with a U may settle in several states, and this is the lowest that a search found in this cell. The orbitals with a U have less symmetry than the starting structure, and the atoms were free to follow.", "The band gap runs from the top of the valence bands at Γ in the minority spin to the bottom of the conduction bands at Γ in the other. The least direct gap within one spin lies at Γ."]}, "run_times": {"relaxation_and_ground_state": ["The learned potential PET-MAD, first guess at the structure, which DFT may not use (18 atoms): 13 s on 4 vCPUs (AMD EPYC).", "r²SCAN+U single point (18 atoms, 48 k-points, spin-polarised): 47 s on 4 vCPUs (Intel Xeon).", "r²SCAN+U search for the lowest filling of the orbitals, 3 runs (18 atoms, 12 k-points, spin-polarised, light settings): 22 s to 4.3 min each on 4 vCPUs (Intel Xeon), summing to 8.1 min.", "r²SCAN+U single point, 17 runs: from 13 s (18 atoms, 24 k-points, light settings) to 79 s (18 atoms, 48 k-points, spin-polarised) on 4 vCPUs (Intel Xeon), summing to 10 min.", "r²SCAN+U single point, 8 runs (spin-polarised): from 6 s (36 atoms, 15 k-points, light settings) to 59 s (18 atoms, 180 k-points) on 16 vCPUs, summing to 2.9 min.", "r²SCAN+U relaxation, 3 runs (18 atoms, spin-polarised): from 27 s (48 k-points, 6 steps) to 43 s (42 k-points, 10 steps) on 16 vCPUs (Intel Xeon), summing to 1.9 min.", "r²SCAN+U single point with band energies, 2 runs (18 atoms, 180 k-points, spin-polarised): 22 s (bands at 5 k-points) and 66 s (bands at 79 k-points) on 16 vCPUs (Intel Xeon).", "r²SCAN+U single point with band energies (18 atoms, 24 k-points, bands at 16 k-points, spin-polarised): 23 s on 4 vCPUs (Intel Xeon).", "r²SCAN+U+SOC single point with band energies (18 atoms, 24 k-points, bands at 16 k-points): 29 s on 16 vCPUs (Intel Xeon).", "Together these used 3.1 vCPU-hours."]}}